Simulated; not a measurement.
{"formula": "Mg14ZnMnO16", "space_group": "Pmmm", "property": "lattice thermal conductivity", "of": {"temperature_K": 600}, "method": {"name": "the phonons' Boltzmann equation with three-phonon, four-phonon and isotope scattering but none by spins, and wave-like tunnelling between branches, on forces from r²SCAN+U", "program": "The DFT code, phono3py 4.13 and FourPhonon 1.3, with our own scripts for the force constants", "known_error": "In our test of r²SCAN near 300 K on 44 crystals that are bonded in three dimensions, it lay typically 13% above single crystals' measured values and 50% above polycrystals', and one in ten was off by a factor of 2. None of those was a metal or a magnet, or held hydrogen."}, "notes": ["Mg and Zn are ordered here on sites with like surroundings, over which a real sample may mix them at random. The conductivity is the ordered model's. Scattering by disorder is left out, so the disordered alloy's may be several times lower, above all where it mixes unlike masses.", "The conductivity is a mean over directions, for the perfect lattice as it is at 0 K, whether or not that survives to this temperature.", "The force constants were fitted to the forces in 22 randomly displaced supercells, with Born charges found by perturbation theory with PBEsol+U, on the crystal as relaxed in that, with a U of 3.9 eV on Mn.", "The forces are those of the antiferromagnetic state that was calculated, at 0 K. Heat that the spins carry is left out, and so is their scattering of phonons. That scattering would lower the lattice's part, above all where the spins are disordered. In our test at 300 K, MnF₂, MnO and MnTe, and NiO and Fe₂O₃ with a U, came out at 0.7 to 1.4 times their measured conductivities, but Cr₂O₃ at 3.4 times.", "The strongest bonds set the cubic forces' share, which says little of a loosely held atom.", "The carriers' medians are weighted by the heat that each mode carries, and that of the free path needn't be the product of the other two. These medians follow whichever modes still carry the heat, so more scattering can raise them.", "Branches are counted from the lowest at each wavevector.", "The phonons' mesh has 225 wavevectors, and a listed mode's share of the heat is that of all its equivalent wavevectors together. The modes nearest Γ also stand for the longer waves that the mesh misses, so their shares, and those of the lowest frequencies, depend on the mesh.", "Tunnelling between branches is in the conductivity, and is left out of the shares of the heat and of the medians.", "This cell is nearly made up of copies of a smaller one, whose branches it folds together, so tunnelling's share isn't settled. In our test, on structures that a learned potential relaxed and with its forces, practically pure MgO, Si and AlN in cells of 16 to 64 atoms got 11 to 25% less conductivity than in their own cells, and up to 22% of it counted as tunnelling, against under 1%.", "An element's sites are numbered in the order in which the structure lists them.", "The heat capacity and the diffusivity too are the vibrations' alone.", "Wavevectors q are in the reciprocal axes of the conventional cell.", "The remaining notes are on the crystal's structure and ground state.", "In our tests on oxides of divalent Mn or Ni, the gap in r²SCAN with a U was mostly too narrow, by up to 1.8 eV.", "r²SCAN+U can choose the wrong magnetic order, or give one to a crystal that really has none."], "structure": {"cell": {"a": 4.229, "b": 8.45, "c": 8.464}, "sites": [["Mg", "1a", 0, 0, 0], ["Mg", "1e", 0, 0.5, 0], ["Mg", "2o", 0.5, 0.2497, 0], ["Mg", "2p", 0.5, 0.2475, 0.5], ["Mg", "2s", 0.5, 0, 0.2498], ["Mg", "2t", 0.5, 0.5, 0.2479], ["Mg", "4u", 0, 0.2487, 0.2488], ["Zn", "1c", 0, 0, 0.5], ["Mn", "1g", 0, 0.5, 0.5], ["O", "1b", 0.5, 0, 0], ["O", "1d", 0.5, 0, 0.5], ["O", "1f", 0.5, 0.5, 0], ["O", "1h", 0.5, 0.5, 0.5], ["O", "2m", 0, 0.2494, 0], ["O", "2n", 0, 0.2448, 0.5], ["O", "2q", 0, 0, 0.245], ["O", "2r", 0, 0.5, 0.2426], ["O", "4v", 0.5, 0.25, 0.2508]], "relaxed_in": "r²SCAN+U (U = 1.7 eV on Mn)", "starting_structure": "a calculated one from the Materials Project"}, "values": {"conductivity_W_per_m_K": 12, "conductivity_by_axis_W_per_m_K": {"a": 12, "b": 12, "c": 11}, "isotopically_pure_conductivity_W_per_m_K": 12, "conductivity_in_100_nm_grains_W_per_m_K": 6.7, "conductivity_by_axis_within_one_100_nm_grain_W_per_m_K": {"a": 7.3, "b": 6.8, "c": 6.2}, "frequency_below_which_heat_is_carried_in_100_nm_grains_cm-1": {"50%": 140, "90%": 412}, "percent_of_heat_by_the_lowest_three_branches_in_100_nm_grains": 50, "lattice_thermal_diffusivity_mm2_per_s": 2.9, "isochoric_heat_capacity_MJ_per_m3_K": 4.07, "heat_carriers": {"median_free_path_nm": 88, "median_speed_km_per_s": 5.8, "median_lifetime_ps": 17, "percent_of_heat_capacity_that_carries_half_the_heat": 0.14}, "frequency_below_which_heat_is_carried_cm-1": {"50%": 70, "90%": 321}, "percent_of_heat_by_frequency_cm-1": {"0 to 50": 24, "50 to 100": 33, "100 to 150": 18, "150 to 200": 4, "200 to 250": 4, "250 to 300": 5, "300 to 350": 5, "350 to 400": 2, "400 to 450": 1, "over 450": 4}, "percent_of_heat_by_branch": {"1": 23, "2": 42, "3": 8, "4": 2, "5": 1, "6": 1, "7 to 96": 23}, "modes_that_carry_the_most_heat": [{"branch": 1, "at": "q = (0, 1/5, 0)", "equivalent_wavevectors": 2, "frequency_cm-1": 47, "speed_km_per_s": 5.8, "lifetime_ps": 90, "percent_of_heat": 6.6}, {"branch": 2, "at": "q = (0, 1/5, 0)", "equivalent_wavevectors": 2, "frequency_cm-1": 47, "speed_km_per_s": 5.9, "lifetime_ps": 83, "percent_of_heat": 6.2}, {"branch": 2, "at": "q = (1/9, 0, 0)", "equivalent_wavevectors": 2, "frequency_cm-1": 52, "speed_km_per_s": 5.8, "lifetime_ps": 69, "percent_of_heat": 5.7}, {"branch": 2, "at": "q = (0, 0, 1/5)", "equivalent_wavevectors": 2, "frequency_cm-1": 47, "speed_km_per_s": 5.9, "lifetime_ps": 74, "percent_of_heat": 5.5}, {"branch": 1, "at": "q = (0, 0, 1/5)", "equivalent_wavevectors": 2, "frequency_cm-1": 47, "speed_km_per_s": 5.9, "lifetime_ps": 74, "percent_of_heat": 5.5}, {"branch": 1, "at": "q = (1/9, 0, 0)", "equivalent_wavevectors": 2, "frequency_cm-1": 52, "speed_km_per_s": 5.8, "lifetime_ps": 66, "percent_of_heat": 5.5}, {"branch": 2, "at": "q = (0, 1/5, 1/5)", "equivalent_wavevectors": 4, "frequency_cm-1": 67, "speed_km_per_s": 5.8, "lifetime_ps": 41, "percent_of_heat": 5.2}, {"branch": 2, "at": "q = (1/9, 0, 1/5)", "equivalent_wavevectors": 4, "frequency_cm-1": 70, "speed_km_per_s": 5.8, "lifetime_ps": 34, "percent_of_heat": 4.5}], "heat_capacity_weighted_anharmonic_linewidth_percent_of_frequency": 2.7, "cubic_forces_at_classical_thermal_displacements_percent_of_harmonic": 19, "four_phonon_percent_of_heat_carrying_phonons_scattering": 10, "tunnelling_percent_of_conductivity": null}, "ground_state": {"method": "r²SCAN+U", "program": "dft", "energy_above_hull_meV_per_atom": 13, "magnetic_order": "antiferromagnetic"}, "notes_on_the_results": {"notes": ["The conductivity would be 12% higher without four-phonon scattering, and unchanged in the relaxation-time approximation.", "Our own correction for the longest sound waves, which phono3py's mesh samples poorly, gives 19% of the conductivity.", "The grains' walls are taken to scatter every phonon. The conductivity in grains includes 1.7 W/(m K) of tunnelling, which was calculated again with the walls' scattering added to the modes' widths. The values by axis within one grain include tunnelling.", "Tunnelling isn't calculated again for the mean values without four-phonon scattering and with one isotope of each element, but is held at 1.7 W/(m K).", "By the fitted force constants, the lowest optical mode at Γ is 154 cm⁻¹, moving the atoms mostly along c, with 67% of its kinetic energy on Zn, 17% on Mn and 11% on Mg; and the lowest mode of the waves that double the cell, at q = (0, 0, 1/2), is 107 cm⁻¹, moving the atoms mostly along a, with 30% of its kinetic energy on Zn, 29% on Mg (11% on Mg4), 24% on O and 17% on Mn. A mode can be low because its atoms are heavy, so these shares needn't show which atom is held most loosely.", "A separate calculation of its harmonic spectrum, by frozen waves, found no imaginary mode at its own wavevectors."]}, "run_times": {"this_property": ["Drawing of randomly displaced supercells: 5 s on 4 vCPUs (AMD EPYC).", "r²SCAN+U single point, 26 runs (spin-polarised): from 31 s (192 atoms, 2 k-points) to 3.1 min (320 atoms, 4 k-points) on 16 vCPUs (AMD EPYC), summing to 28 min.", "PBEsol+U single point, 2 runs (64 atoms, spin-polarised): 11 s (3×3×3 k-mesh) and 32 s (96 k-points) on 16 vCPUs (AMD EPYC).", "PBEsol+U relaxation (64 atoms, 3×3×3 k-mesh, spin-polarised, 6 steps): 20 s on 16 vCPUs (AMD EPYC).", "PBEsol+U single point with band energies, 2 runs (64 atoms, 96 k-points, spin-polarised): 28 s (bands at 8 k-points) and 55 s (bands at 42 k-points) on 16 vCPUs (AMD EPYC).", "PBEsol+U DFPT permittivity and Born charges with their ground state (64 atoms, 36 k-points, further k-points of its own for the field's response, spin-polarised): 2.5 min on 16 vCPUs (AMD EPYC).", "phono3py and FourPhonon, phonon Boltzmann transport with three-phonon scattering and randomly sampled four-phonon processes, after a fit of force constants to given forces (32 atoms, 225 three-phonon q-points): 8.2 min on 16 vCPUs (AMD EPYC).", "Together these used 11 vCPU-hours."]}}